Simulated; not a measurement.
{"formula": "ZnTiMo(PO4)3", "space_group": "R3c", "property": "magnetic ground state among collinear orders", "method": {"name": "r²SCAN+U (U = 1.4 eV on Ti and 2.7 eV on Mo)", "program": "dft", "known_error": "On oxides and halides with a U in our tests, it told rightly whether a magnet has a net moment or is an antiferromagnet in 158 of 184, missed measured ordered moments by 0.3 μB on average, and gave an order to 10 of 11 that really have none. Its competing phases and elements may have used any of our builds. Put on one zero, their energies agreed within 0.13 meV per atom in nine of ten, but about one magnetic run in fifty ended in another state."}, "notes": ["The moments are spins alone, and a site's is that within a sphere whose radius is about 0.4 of its atom's shortest bond. That holds only a third to three quarters of a 4d or 5d ion's spin.", "The gap in r²SCAN+U may be too narrow, but a U on Mo or W can also open a gap in a crystal that is really a metal."], "caution": "Some of these results are doubtful; see the notes after them.", "structure": {"cell": {"a": 8.67, "c": 20.753}, "sites": [["Zn", "6a", 0, 0, -0.0011], ["Ti", "6a", 0, 0, 0.1447], ["Mo", "6a", 0, 0, 0.3578], ["P", "18b", 0.0085, 0.3012, 0.2495], ["O", "18b", 0.002, 0.1902, 0.1896], ["O", "18b", 0.0097, 0.1871, 0.9245], ["O", "18b", 0.0232, 0.2153, 0.3097], ["O", "18b", 0.1748, 0.4885, 0.2401]], "relaxed_in": "r²SCAN+U (U = 1.4 eV on Ti and 2.7 eV on Mo)", "starting_structure": "a calculated one from the Alexandria database"}, "values": {"magnetic_order": "antiferromagnetic", "kind_of_order_is_decided_in_this_method": false, "net_moment_μB_per_formula_unit": 0.0, "site_moments_μB": {"Mo": [1.66, -1.66]}, "list_of_orders": [{"order": "the ground state's order (spins opposed in all of the Mo–Mo pairs at 6.08 Å)", "energy_meV_per_magnetic_atom": -0.2}, {"order": "parallel spins", "energy_meV_per_magnetic_atom": 0}, {"order": "spins opposed in half of the Mo–Mo pairs at 6.08 Å", "energy_meV_per_magnetic_atom": 0.0}, {"order": "spins opposed in 2/3 of the Mo–Mo pairs at 6.08 Å", "energy_meV_per_magnetic_atom": 0.0}]}, "ground_state": {"method": "r²SCAN+U", "program": "dft", "energy_above_hull_meV_per_atom": 40}, "notes_on_the_results": {"notes": ["By their coarse meshes of k-points, the list's energies can be several meV off.", "The lowest orders that were compared lie within 1 meV per magnetic atom of each other, so in this method the crystal would order only below about 10 K, if at all, unless other pairs of spins couple more strongly.", "The magnetic order is undecided, since the lowest states are too close to rank with confidence. One of them has a net moment of 3.0 μB per formula unit, and the values are for another. Spins are opposed in all of the Mo–Mo pairs at 6.08 Å and in none at 8.54 Å. The spins form alternating (101) layers, 3.5 Å apart. With its spins parallel, the net moment is 3.00 μB per formula unit, which counts the spin outside the spheres too.", "This is the lowest state found from six collinear starts. The list's distances and energies, per Mo, are from rougher runs with fewer k-points, on the structure relaxed from parallel spins. With the full k-points, and relaxed only where that promised a gain, this state lies 0.2 meV per Mo below parallel spins. Relaxing this order promised next to no gain, so its structure is the one to which the parallel start relaxed. The gap depends on the order: in r²SCAN+U and on the same k-points, another state, with a net moment of 3.0 μB per formula unit, has a gap that is 0.17 eV narrower. The list leaves out further states, from +0.1 up."]}}